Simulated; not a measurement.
{"formula": "PdCrS2", "space_group": "P6_3/mmc", "property": "orbital make-up of the electronic states", "method": {"name": "r²SCAN, with Löwdin's projections of the states", "program": "our DFT code", "known_error": "In our tests on 61 crystals, our DFT code and VASP agreed within 0.05 eV on a centre and 1 point on a share nine times in ten, but another choice of orbitals often changes a share by 10 to 60% of itself, and typically moves a centre by 0.1 eV, or by 0.3 for an early metal's d and 0.7 for a metal's p."}, "notes": ["Our DFT code projects the states on free atoms' orbitals, made orthogonal by Löwdin's method, and our own script averages over energy, so counts and shares are approximate.", "A shell's centre is the mean energy of the middle 80% of its filled states, over all its element's atoms, and its marks are the means around their 10% and 90% points. Its count includes its share of the bonds, so a formally empty shell has one too.", "Energies are from the Fermi level, and states are counted down to −12 eV, or −17 for Cr 3d and S 3p. A shell may have gaps between its marks, so its centre is a mean and needn't be a level. Weight in a distant band can pull a mark far out, and the centre too.", "Densities of states are of both spins, and are converged to about 5%, except beside narrow peaks and in dips. Those at the Fermi level are averaged over about 0.1 eV, so beside a steep edge they take in its tail.", "The rest of the states lies in shells that aren't named, such as most elements' outer s, or in no orbital, as between the atoms. Most metals' empty p shells aren't projected on, so their neighbours' counts and shares take in part of that weight.", "The remaining notes are on the crystal's structure and ground state.", "Without a U, r²SCAN can turn an insulating sulfide or selenide with moments into a metal, as r²SCAN did GaV₄S₈ in our tests, though most such metals had no gap in HSE06 either.", "r²SCAN can give a metal moments that are too large, or that the real one lacks, and can choose the wrong order."], "caution": "The crystal's structure or ground state is in some doubt; see the notes after the results.", "values": {"filled_shells": {"Pd 4d": {"electrons_per_atom": 9.2, "centre_eV": -2.26, "lower_mark_eV": -4.4, "upper_mark_eV": -1.0}, "Cr 3d": {"electrons_per_atom": 5.0, "centre_eV": -2.96, "lower_mark_eV": -7.2, "upper_mark_eV": -0.8}, "S 3p": {"electrons_per_atom": 4.4, "centre_eV": -4.55, "lower_mark_eV": -6.8, "upper_mark_eV": -1.9}}, "states_at_the_fermi_level_per_eV_per_atom": 0.48, "mean_states_per_eV_per_atom_in_ranges_from_the_fermi_level": {"−1.5 to 0 eV": 0.59, "−0.3 to 0 eV": 0.39, "0 to 0.3 eV": 0.58, "0 to 1.5 eV": 0.44}, "shares_at_the_fermi_level_percent": {"Pd 4d": 38, "Cr 3d": 28, "S 3p": 22, "the rest": 12}, "states_at_the_fermi_level_per_eV_per_atom_of_its_element": {"Pd 4d": 0.72, "Cr 3d": 0.53, "S 3p": 0.21}}, "structure": {"cell": {"a": 3.189, "c": 14.827}, "sites": [["Pd", "2a", 0, 0, 0], ["Cr", "2c", "1/3", "2/3", 0.25], ["S", "4e", 0, 0, 0.1536]], "relaxed_in": "r²SCAN", "starting_structure": "a calculated one from the Alexandria database"}, "ground_state": {"method": "r²SCAN", "program": "our DFT code", "energy_above_hull_meV_per_atom": 216, "magnetic_order": "antiferromagnetic"}, "notes_on_the_results": {"notes": ["Within 1.5 eV of the Fermi level the density of states, per eV and atom and averaged over about 0.1 eV, is highest (0.97) at the lower end of that range. Within 1.5 eV of the Fermi level it is lowest (0.16) at +0.70 eV.", "The remaining notes are on the crystal's structure and ground state.", "In its magnetic order, a distortion strains the crystal by up to 0.9% and shifts atoms by up to 0.03 Å, which is averaged out in the structure that is given."]}, "run_times": {"this_property": ["Our DFT code, r²SCAN single point with density of states (16 atoms, 231 k-points, 1,200-point k-mesh for the density of states, spin-polarised): 68 s on 16 vCPUs (AMD EPYC)."]}}